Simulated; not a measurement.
{"formula": "Ti4Ru5Al", "space_group": "P4/mmm", "property": "orbital make-up of the electronic states", "method": {"name": "r²SCAN, with Löwdin's projections of the states", "program": "our DFT code", "known_error": "In our tests on 61 crystals, our DFT code and VASP agreed within 0.05 eV on a centre and 1 point on a share nine times in ten, but another choice of orbitals often changes a share by 10 to 60% of itself, and typically moves a centre by 0.1 eV, or by 0.3 for an early metal's d and 0.7 for a metal's p."}, "notes": ["Our DFT code projects the states on free atoms' orbitals, made orthogonal by Löwdin's method, and our own script averages over energy, so counts and shares are approximate.", "A shell's centre is the mean energy of the middle 80% of its filled states, over all its element's atoms, and its marks are the means around their 10% and 90% points. Its count includes its share of the bonds, so a formally empty shell has one too.", "Energies are from the Fermi level, and states are counted down to −12 eV, or −17 for Ti 3d and Al 3p. A shell may have gaps between its marks, so its centre is a mean and needn't be a level. Weight in a distant band can pull a mark far out, and the centre too.", "Densities of states are of both spins, and are converged to about 5%, except beside narrow peaks and in dips. Those at the Fermi level are averaged over about 0.1 eV, so beside a steep edge they take in its tail.", "The rest of the states lies in shells that aren't named, such as most elements' outer s, or in no orbital, as between the atoms. Most metals' empty p shells aren't projected on, so their neighbours' counts and shares take in part of that weight."], "values": {"filled_shells": {"Ti 3d": {"electrons_per_atom": 2.7, "centre_eV": -2.48, "lower_mark_eV": -4.3, "upper_mark_eV": -0.8}, "Ru 4d": {"electrons_per_atom": 7.4, "centre_eV": -2.63, "lower_mark_eV": -4.3, "upper_mark_eV": -1.0}, "Al 3p": {"electrons_per_atom": 2.1, "centre_eV": -3.57, "lower_mark_eV": -6.6, "upper_mark_eV": -0.9}}, "states_at_the_fermi_level_per_eV_per_atom": 0.22, "mean_states_per_eV_per_atom_in_ranges_from_the_fermi_level": {"−1.5 to 0 eV": 0.83, "−0.3 to 0 eV": 0.27, "0 to 0.3 eV": 0.21, "0 to 1.5 eV": 0.65}, "shares_at_the_fermi_level_percent": {"Ti 3d": 34, "Ru 4d": 29, "Al 3p": 8, "the rest": 29}, "states_at_the_fermi_level_per_eV_per_atom_of_its_element": {"Ti 3d": 0.18, "Ru 4d": 0.13, "Al 3p": 0.17}}, "structure": {"cell": {"a": 3.056, "c": 15.209}, "sites": [["Ti", "2g", 0, 0, 0.102], ["Ti", "2g", 0, 0, 0.306], ["Ru", "1c", 0.5, 0.5, 0], ["Ru", "2h", 0.5, 0.5, 0.2006], ["Ru", "2h", 0.5, 0.5, 0.4011], ["Al", "1b", 0, 0, 0.5]], "relaxed_in": "r²SCAN", "starting_structure": "a calculated one from the Open Quantum Materials Database"}, "ground_state": {"method": "r²SCAN", "program": "our DFT code", "energy_above_hull_meV_per_atom": 11, "magnetic_order": "none"}, "notes_on_the_results": {"notes": ["Within 1.5 eV of the Fermi level the density of states, per eV and atom and averaged over about 0.1 eV, is highest (2.12) at +1.40 eV. Within 1.5 eV of the Fermi level it is lowest (0.17) at +0.35 eV."]}, "run_times": {"this_property": ["Our DFT code, r²SCAN single point with density of states (10 atoms, 432 k-points, 2,205-point k-mesh for the density of states): 16 s on 16 vCPUs (AMD EPYC)."]}}